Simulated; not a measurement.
{"formula": "Ba2TiSe4", "space_group": "P2_1/m", "property": "spin–orbit splittings at the band edges", "method": {"name": "r²SCAN with spin–orbit coupling", "program": "dft", "known_error": "In our tests on 11 semiconductors with no atom heavier than tellurium, r²SCAN's split-off energies were typically 5% under the measured ones (in Carrier and Wei, arXiv:cond-mat/0403409), while its gaps are usually too narrow, and its spin splittings have had only one test against measurement (Sakano et al., arXiv:1205.3005)."}, "notes": ["The bands, and so the gap, were made self-consistent with spin–orbit coupling, with no atom moved.", "The crystal has an inversion, which with time reversal keeps every level twofold, so no band's spins are split.", "Coordinates of k are in the reciprocal axes of the conventional cell.", "The remaining notes are on the crystal's structure and ground state.", "The gap in r²SCAN+rVV10 is typically 20 to 30% too narrow, by our tests."], "values": {"r²SCAN_gap_without_the_coupling_eV": 2.17, "r²SCAN_gap_with_the_coupling_eV": 2.15, "valence_top_at": "near k = (0.56, 0.01, −0.28)", "conduction_bottom_at": "near k = (0.21, 0, 0.04)", "valence_spin_splitting_meV": 0, "valence_spin_splitting_coefficient_α_eV_Å": 0, "conduction_spin_splitting_meV": 0, "conduction_spin_splitting_coefficient_α_eV_Å": 0}, "structure": {"cell": {"a": 7.06, "b": 7.023, "c": 9.27, "beta": 109.28}, "sites": [["Ba", "2e", 0.2087, 0.25, 0.0408], ["Ba", "2e", 0.2935, 0.25, 0.5792], ["Ti", "2e", 0.791, 0.25, 0.2096], ["Se", "2e", 0.5793, 0.25, 0.3633], ["Se", "2e", 0.6269, 0.25, 0.9398], ["Se", "4f", 0.0157, 0.5088, 0.2754]], "relaxed_in": "r²SCAN+rVV10", "starting_structure": "a calculated one from the Alexandria database"}, "ground_state": {"method": "r²SCAN+rVV10", "program": "dft", "energy_above_hull_meV_per_atom": 0, "magnetic_order": "none"}, "notes_on_the_results": {"notes": ["Without the coupling, neither edge is a threefold level that lies clear of the other bands, so no split-off energy is given."]}, "run_times": {"this_property": ["r²SCAN single point (14 atoms, 24 k-points): 26 s on 4 vCPUs (AMD EPYC).", "r²SCAN single point (14 atoms, 96 k-points): 11 s on 16 vCPUs (AMD EPYC).", "r²SCAN single point with band energies, 3 runs (14 atoms, 24 k-points): from 11 s (bands at 30 k-points) to 17 s (bands at 76 k-points) on 16 vCPUs (AMD EPYC), summing to 41 s.", "r²SCAN+SOC single point with band energies (14 atoms, 24 k-points, with a search for the band edges over many further k-points): 32 s on 16 vCPUs (AMD EPYC).", "Together these used 24 vCPU-minutes."]}}